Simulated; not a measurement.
{"formula": "Pb3TeO6", "space_group": "R-3", "property": "spin–orbit splittings at the band edges", "method": {"name": "r²SCAN with spin–orbit coupling", "program": "dft", "known_error": "In our tests on 11 semiconductors with no atom heavier than tellurium, r²SCAN's split-off energies were typically 5% under the measured ones (in Carrier and Wei, arXiv:cond-mat/0403409), while its gaps are usually too narrow, and its spin splittings have had only one test against measurement (Sakano et al., arXiv:1205.3005)."}, "notes": ["The bands, and so the gap, were made self-consistent with spin–orbit coupling, with no atom moved.", "The crystal has an inversion, which with time reversal keeps every level twofold, so no band's spins are split.", "Coordinates of k are in the reciprocal axes of the conventional cell.", "The remaining notes are on the crystal's structure and ground state.", "The gap in r²SCAN is typically 20 to 30% too narrow, by our tests.", "With spin–orbit coupling a gap in r²SCAN is usually too narrow, so it needn't be nearer the real one than the gap without."], "values": {"r²SCAN_gap_without_the_coupling_eV": 2.48, "r²SCAN_gap_with_the_coupling_eV": 2.33, "valence_top_at": "near k = (0.06, 0.48, 0.4)", "conduction_bottom_at": "near k = (0, 0, 1)", "valence_spin_splitting_meV": 0, "valence_spin_splitting_coefficient_α_eV_Å": 0, "conduction_spin_splitting_meV": 0, "conduction_spin_splitting_coefficient_α_eV_Å": 0}, "structure": {"cell": {"a": 10.413, "c": 10.856}, "sites": [["Pb", "18f", 0.0363, 0.2602, 0.2057], ["Te", "3a", 0, 0, 0], ["Te", "3b", 0, 0, 0.5], ["O", "18f", 0.0098, 0.156, 0.896], ["O", "18f", 0.0553, 0.1766, 0.4005]], "relaxed_in": "r²SCAN", "starting_structure": "a calculated one from the Alexandria database"}, "ground_state": {"method": "r²SCAN", "program": "dft", "energy_above_hull_meV_per_atom": 48, "magnetic_order": "none"}, "notes_on_the_results": {"notes": ["Without the coupling, neither edge is a threefold level that lies clear of the other bands, so no split-off energy is given."]}, "run_times": {"this_property": ["r²SCAN+SOC single point with band energies (20 atoms, 54 k-points, with a search for the band edges over many further k-points): 25 s on 16 vCPUs (Intel Xeon)."]}}